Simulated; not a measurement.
{"material": "amorphous Sn₅₉In₃₆Zn₅ oxide", "family": "amorphous oxide semiconductors", "design": {"base": "Sn", "second": "In", "second_percent": 36, "third": "Zn", "third_percent": 5, "fourth": null, "fourth_percent": 0}, "nominal_atomic_percent": {"In": 13.0, "O": 63.9, "Sn": 21.3, "Zn": 1.81}, "method": "One cell of this glass, which learned potentials quenched from the melt and DFT then relaxed. One cell's values scatter about the glass's. Springs kept the hot anions from pairing. So fast a quench leaves more disorder than a real glass has, and the composition may really crystallise or unmix. VASP then calculated the cells in r²SCAN+rVV10 at one k-point, without spin. A cell counts as relaxed if no force is over 0.15 eV/Å. A learned potential proposes how the ions follow a strain or a field, and directions in which it slides are pinned. That can leave one cell's modulus a fifth too high. The moduli are Voigt's averages, an upper bound. Neighbours are counted within 1.32 times the cation's usual distance to its three nearest anions, and their means are over the cations. The mean bond length averages each kind of bond's median. The formation energy is from the elements' crystals and molecules, whose runs had their own cutoff and k-meshes, with no correction. The electrons' responses are plain r²SCAN's. The spectrum is of independent electrons on a finer mesh, with the empty bands raised by HSE06's shift. Tauc's line is fitted where α is 30,000 to 200,000 per cm, and no gap is given where it ends well below the cells' lowest transitions. The index is at 633 nm, from ε∞ in a finite field, with that spectrum's dispersion.", "check_against_measurements": {"summary": "Against measurements on dense films and bulk glasses of oxides and oxynitrides, this method's mean error, and its root-mean-square error in a change, were: density 1% low and 5% (45 cases); Young's modulus 18% low and 21% (29 cases); index 1% high and 3% (34 cases); dielectric constant κ 3% low and 37% (76 cases); Tauc gap 13% low and 23% (31 cases, and 1 with no value). Over amorphous materials of all sorts, they were 1% high and 2% for 50 bond lengths, and 1% high and 13% for 53 coordination numbers. No formation energy or thermal conductivity was compared.", "properties": {"density": {"bar": "met", "least_change_taken_as_resolved": "12%"}, "Young's modulus": {"bar": "missed, with an error in a change of 21% (23% among films), against a bar of 11% and 64% for predicting no change", "least_change_taken_as_resolved": "26%"}, "refractive index": {"bar": "missed, with an error in a change of 4.1% among films, against a bar of 3.5% and 19% for predicting no change", "least_change_taken_as_resolved": "7%"}, "dielectric constant κ": {"bar": "missed, with an error in a change of 37% (45% among films), against a bar of 15% and 90% for predicting no change", "least_change_taken_as_resolved": "57%"}, "mean bond length": {"bar": "missed, with an error in a change of 2.7% among films, against a bar of 2% and 22% for predicting no change", "least_change_taken_as_resolved": "4%"}, "mean coordination number": {"bar": "missed, with an error in a change of 13% (15% among films), against a bar of 10% and 69% for predicting no change", "least_change_taken_as_resolved": "17%"}}}, "atoms_in_the_cell": {"In": 12, "O": 62, "Sn": 21, "Zn": 2}, "density_g_per_cm3": 6.471, "youngs_modulus_gpa": 103.069, "mean_coordination": 5.486, "mean_bond_length_angstrom": 2.079, "formation_energy_ev_per_atom": -1.755, "bulk_modulus_gpa": 105.701, "shear_modulus_gpa": 38.531, "failures": [], "structure_from_the_learned_potential": {"cubic_cell_side_angstrom": 10.879, "positions_angstrom": {"In": [[0.605, 10.66, 2.012], [4.57, 7.553, 7.146], [7.816, 7.0, 8.566], [10.06, 1.497, 9.711], [3.551, 5.343, 1.178], [9.333, 5.545, 2.756], [3.47, 1.363, 4.109], [1.463, 1.626, 7.065], [2.951, 10.816, 9.759], [6.809, 1.756, 5.423], [9.362, 3.974, 6.803], [5.436, 8.643, 10.158]], "O": [[4.127, 9.98, 0.582], [1.354, 6.327, 10.473], [7.998, 2.206, 10.434], [9.186, 8.994, 2.194], [5.576, 5.088, 0.733], [1.418, 8.85, 1.306], [8.889, 10.42, 8.974], [5.236, 0.364, 3.418], [8.813, 1.056, 3.372], [1.429, 7.325, 4.979], [2.456, 4.591, 5.053], [10.602, 4.382, 3.904], [8.935, 10.339, 5.931], [9.582, 5.948, 0.68], [8.049, 5.664, 6.772], [9.703, 3.351, 8.739], [0.714, 1.777, 2.849], [2.573, 6.812, 7.633], [10.095, 8.664, 10.504], [10.68, 2.99, 0.31], [0.716, 9.097, 6.726], [2.749, 10.009, 3.29], [0.102, 6.784, 2.71], [4.794, 1.412, 10.462], [9.745, 7.762, 7.988], [10.703, 2.383, 6.031], [8.319, 3.126, 5.061], [7.451, 5.687, 3.54], [3.83, 7.352, 0.194], [7.183, 8.585, 4.292], [5.397, 6.334, 5.577], [3.966, 4.533, 7.259], [6.242, 10.435, 8.945], [9.675, 0.403, 0.729], [1.703, 3.399, 8.119], [3.933, 8.939, 8.758], [7.399, 1.492, 7.484], [2.92, 6.71, 2.68], [5.594, 6.769, 8.867], [3.881, 8.863, 5.572], [2.265, 0.52, 5.515], [1.535, 9.223, 9.512], [3.014, 3.711, 10.683], [3.432, 1.924, 2.134], [6.991, 10.872, 1.025], [0.159, 9.952, 3.995], [0.482, 0.507, 8.498], [1.6, 0.837, 0.321], [9.345, 7.456, 4.913], [3.328, 1.267, 8.221], [4.737, 4.579, 3.308], [8.387, 3.795, 1.7], [5.137, 8.44, 2.656], [6.931, 8.241, 7.017], [5.596, 3.342, 8.892], [0.074, 5.362, 6.683], [1.874, 4.42, 2.08], [6.319, 2.337, 2.081], [4.874, 2.57, 5.252], [6.124, 10.705, 5.79], [7.846, 5.219, 9.581], [7.383, 8.168, 10.438]], "Sn": [[1.496, 5.663, 3.671], [9.097, 9.425, 4.162], [7.473, 10.237, 7.305], [3.32, 8.544, 1.93], [10.779, 7.257, 6.319], [10.664, 9.474, 8.588], [0.16, 7.356, 0.791], [1.712, 2.68, 1.141], [6.422, 1.556, 9.266], [2.554, 7.527, 9.457], [8.485, 9.58, 0.391], [3.583, 3.186, 8.801], [8.161, 1.637, 1.546], [1.894, 9.403, 5.046], [10.141, 2.409, 4.162], [6.424, 4.349, 2.343], [5.025, 0.795, 1.448], [4.447, 4.547, 5.3], [7.366, 6.826, 5.311], [5.373, 9.457, 4.327], [9.251, 4.26, 10.515]], "Zn": [[1.949, 5.0, 7.04], [5.941, 5.057, 9.708]]}}, "structure_relaxed_by_dft": {"cubic_cell_side_angstrom": 10.862, "positions_angstrom": {"In": [[0.639, 10.652, 2.009], [4.546, 7.526, 7.134], [7.8, 6.98, 8.552], [10.068, 1.499, 9.706], [3.552, 5.34, 1.172], [9.31, 5.571, 2.764], [3.443, 1.397, 4.095], [1.464, 1.621, 7.051], [2.945, 10.799, 9.731], [6.786, 1.755, 5.401], [9.323, 3.952, 6.799], [5.43, 8.641, 10.14]], "O": [[4.118, 9.97, 0.581], [1.356, 6.313, 10.474], [7.987, 2.202, 10.429], [9.155, 8.928, 2.18], [5.579, 5.069, 0.742], [1.425, 8.841, 1.29], [8.879, 10.408, 8.964], [5.213, 0.373, 3.428], [8.808, 1.022, 3.379], [1.437, 7.308, 4.97], [2.445, 4.555, 5.038], [10.583, 4.382, 3.883], [8.938, 10.297, 5.934], [9.57, 5.942, 0.68], [8.015, 5.643, 6.763], [9.697, 3.349, 8.734], [0.727, 1.781, 2.855], [2.529, 6.804, 7.615], [10.079, 8.647, 10.474], [10.67, 2.99, 0.327], [0.716, 9.091, 6.714], [2.736, 10.001, 3.272], [0.111, 6.788, 2.712], [4.803, 1.417, 10.449], [9.732, 7.738, 7.977], [10.676, 2.369, 6.025], [8.29, 3.129, 5.027], [7.426, 5.687, 3.54], [3.831, 7.34, 0.192], [7.171, 8.584, 4.285], [5.38, 6.334, 5.557], [3.97, 4.547, 7.254], [6.239, 10.42, 8.936], [9.671, 0.396, 0.741], [1.69, 3.383, 8.123], [3.927, 8.931, 8.733], [7.395, 1.501, 7.46], [2.93, 6.702, 2.685], [5.575, 6.756, 8.852], [3.865, 8.847, 5.562], [2.255, 0.521, 5.498], [1.528, 9.204, 9.488], [3.018, 3.716, 10.655], [3.429, 1.93, 2.116], [6.985, 10.848, 1.038], [0.161, 9.918, 3.973], [0.493, 0.504, 8.486], [1.597, 0.847, 0.301], [9.331, 7.445, 4.908], [3.339, 1.263, 8.194], [4.726, 4.562, 3.307], [8.387, 3.786, 1.708], [5.142, 8.446, 2.647], [6.919, 8.225, 7.005], [5.594, 3.335, 8.86], [0.047, 5.338, 6.651], [1.875, 4.421, 2.072], [6.321, 2.324, 2.11], [4.856, 2.569, 5.255], [6.112, 10.691, 5.79], [7.828, 5.203, 9.573], [7.373, 8.15, 10.419]], "Sn": [[1.495, 5.648, 3.663], [9.083, 9.413, 4.142], [7.464, 10.223, 7.294], [3.322, 8.527, 1.927], [10.772, 7.239, 6.31], [10.645, 9.46, 8.562], [0.155, 7.355, 0.796], [1.716, 2.687, 1.131], [6.422, 1.559, 9.246], [2.548, 7.513, 9.444], [8.476, 9.56, 0.388], [3.58, 3.185, 8.778], [8.159, 1.627, 1.556], [1.887, 9.388, 5.033], [10.126, 2.417, 4.15], [6.419, 4.334, 2.354], [5.024, 0.793, 1.451], [4.433, 4.544, 5.299], [7.35, 6.825, 5.308], [5.36, 9.448, 4.328], [9.233, 4.249, 10.511]], "Zn": [[1.921, 4.978, 7.033], [5.917, 5.046, 9.696]]}}, "run_times": ["melt and quench on the learned potential PET-MAD-S 1.6 (with VASP's single points, to correct its pressure), 6 runs (97 to 103 atoms): 3,730 to 7,721 s each on 16 vCPUs (AMD EPYC).", "r²SCAN+rVV10 relaxation in VASP, 6 runs (97 to 103 atoms): 652 to 5,503 s each on 16 vCPUs (AMD EPYC, Intel Xeon).", "r²SCAN response to a field in VASP, 4 runs (97 to 103 atoms): 2,102 to 3,347 s each on 16 vCPUs (AMD EPYC).", "r²SCAN+rVV10 force constants in VASP, 4 runs (97 to 103 atoms): 1,274 to 2,189 s each on 16 vCPUs (AMD EPYC).", "r²SCAN+rVV10 elastic constants in VASP, 6 runs (97 to 103 atoms): 2,239 to 3,755 s each on 16 vCPUs (AMD EPYC).", "HSE06 levels in VASP, 4 runs (97 to 103 atoms): 256 to 468 s each on 16 vCPUs (AMD EPYC, Intel Xeon).", "r²SCAN optical spectrum in VASP, 4 runs (97 to 103 atoms): 1,958 to 2,845 s each on 16 vCPUs (AMD EPYC)."]}